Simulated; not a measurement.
{"film": "Mo", "face": "Mo(110)", "precursor": "Mo(CH2CHCH2)4", "co_reactants": ["CH3CH(CH3)OH"], "about": "A calculated cycle of thermal atomic layer deposition (ALD), in growth on one face of the film itself, so it says nothing of nucleation on another material. Its values are calculated, and use a measurement only where they say so. The precursor and the process may never have been tried, and volatility wasn't calculated. * marks an adsorbed species, (g) a gas and (s) a solid. Formulas show which atoms are joined, and no multiple bonds.", "caveat": "In rev-vdW-DF2's tests of this slab with Cl, CO and an adatom, a finer k-mesh than the energies' moved an energy of adsorption by up to 0.03 eV (1.5%), a wider cell (where the site was the same) by 0.02 eV (0.8%), and more held layers by 0.02 eV (0.9%), where the percentages are of those energies' mean size.", "series": ["Thermal ALD on Mo(110) with CH3CH(CH3)OH, in which the metal's precursor changes", "Thermal ALD on Mo(110) from Mo(CH2CHCH2)4, in which the co-reactant changes", "Thermal ALD from Mo(CH2CHCH2)4 and CH3CH(CH3)OH, in which the film or its face changes"], "conditions": "Mo(CH2CHCH2)4 at 10 Pa for 2 s, then CH3CH(CH3)OH at 100 Pa for 10 s, each followed by 5 s in vacuum.", "method": {"slab": "The slab was cut from the crystal at rev-vdW-DF2's lattice (a = 3.149 Å), and is 6.7 Å thick, with its lowest 50% of atoms held.", "dft": "Plane-wave PAW DFT in our DFT code. Each adsorbed fragment and each step was calculated alone on a slab about 11 to 14 Å wide. Learned potentials proposed poses and paths, and rev-vdW-DF2 gave the structures and the adsorbates' harmonic vibrations. r²SCAN+rVV10, optB88-vdW and RPBE are single points on those. optB88-vdW is close kin to rev-vdW-DF2, so their agreement shows little. RPBE has no dispersion, and can leave a molecule unbound on those structures, which acts as a false barrier to its landing, so its kinetics means little for bulky precursors.", "network": "The steps were listed by rule: the loss of each ligand, the scissions of small fragments, chosen transfers of H and of ligands, and the ways to volatile products. A step outside that list may be faster. A metal complex or silane that any of our cycles doses is taken only in the pose in which it lands, even where a step makes it on the face. Some have a form that is lower by 0.2 to about 2 eV, so such a step can be far too slow. A larger ligand breaks down only by the one or two routes that a rough search with the learned potential PET-MAD found easiest, and takes H in one order. That choice matters: for one Ru precursor, adding other cycles' carbon fragments cut the growth 7 to 600 times, and the precursor's own deposition thousands of times.", "rates": "Harmonic transition-state theory, on the adsorbates' own modes less a saddle's lowest, with those under 50 cm⁻¹ raised to that, and ideal gases with their full entropy. There's no tunnelling, and equivalent paths count once. Diffusion and a molecule's landing in its adsorbed state are assumed to have no barrier. An atom joins or leaves a solid, with no barrier, as a bare adatom. On a flat face a lone one usually lies well above the solid, so the last ligand may leave more easily at a real step or island. A metal atom can also do so with one of the face's O, as at a kink, and in a further run with one halogen. Either can give etching, which may or may not be real. Where DFT's layers of a compound film's own elements, or of Al or Zn, gather into islands, atoms also pass straight between those and the solids, which can speed etching as well as growth, though a step's values are a lone adatom's. Other atoms first have to leave theirs.", "simulation": "Our own mean-field rate equations, with 15 sites a nm² and nothing fitted to measurements, ran from the clean face for up to 100 cycles. Residues can go on building up for thousands, so even a growth that isn't marked as still changing may later fall, or stop. By-products never return, one with a metal, Si or B but no C or H leaves no faster than its vapour pressure in that functional allows (where it isn't also a reactant, and the calculated solids and 100 Pa of O2 can make it up; RPBE's is often many powers of ten above the others', and can give false etching), and the face keeps its structure. In a cycle, residues stay on top and block the face, and a solid that their chemical potentials favour is only noted. The precursor was also run by itself, on the steps that all its cycles on this face share, and once more with its metal's carbides, nitrides, oxides and phosphides free to grow and one atomic layer of the film within reach. Any carbon of its own can also become graphite, with no barrier, in a third such run, and in no other. In those three its own O, and its N except on a nitride, are crowded as its other fragments are. No other solid has a surface of its own, so the model can miss the growth of an oxide that ends a real window. The cycles ended sooner only where they repeated exactly, or were very slow to integrate. Any others are marked as still changing if their deposit varied by over 5% plus 0.005 atoms a nm² in the last 30, unless they swing. A swing's mean can depend on the time steps. Bare foreign adatoms that are under 1e-20 a site name no solid, unless the face also holds islands of them, or bare carbon chains.", "crowding": "A fragment's binding weakens as in DFT's layers of it, or of one with the same two or more atoms other than H, and steeply beyond the densest, which a small cell can make too sharp for a large ligand. Any other, and NH3, is raised by the layer's spreading pressure times its van der Waals footprint, and if it's volatile by at most its binding. Any attraction in DFT's layers is left out, unless single atoms gather into islands. A gas with a calculated vapour pressure counts as volatile above 1e-4 Pa, a sharp switch that can itself start or stop the growth. Only this cycle's own layers lend their curves, so another cycle on this face may crowd the same fragment differently. A molecule that may lie on top of the layer takes almost no room, so one that evaporates slowly can pile up past a layer. A metal complex's saddle is raised as its reactants are, and any other by the mean of its two sides. There are no hydrogen bonds between unlike species, so NH3 and H2O are hindered too much. In 5678 of our rev-vdW-DF2 calculations of a fragment or a saddle in a layer of another, made after this rule was chosen, the mean rise was 0.52 eV, and 0.80 eV by this rule, whose mean error was 0.50 eV (77% of the rises' mean size). 40% of those layers were of O, CO, Cl or F, and 75% on pure metals. A full layer can jam, since a step's products need their whole size in it, which can give a false lack of growth. Growth can be very sensitive to those sizes: making one residue 7% smaller cut one cycle's a hundredfold, and giving fragments that differ only in H their own sizes, in place of one, moved some onsets by over 200 K, in several functionals alike. The model also assumes that H crowds only H, that bare metal atoms crowd only each other, that a co-reactant's own O, N, halogen, Si, B, Al or Zn species crowd only each other (but for O beside a halide or oxide precursor), and that all the rest crowd each other. In DFT's layers those groups do crowd each other. The assumption stands in for a real layer's defects and for reactions on top of it, so the groups' amounts can add up to more than a real face holds. One further run has a single group. Where a layer was calculated in two cells, and its lone fragment binds more strongly in the wider one than in the narrower, that gain is left out, as is any smaller repulsion."}, "checks_against_measurements": ["This model missed our pass mark against published processes (70% of each outcome right, and temperatures within 50 K, better than guessing their median and 75% in order). So did an earlier version, whose cases guided its changes. It ran at its own doses, on flat faces, and is fitted to no case, but wasn't built blind to any. Growth counted, self-limited or not, at any temperature that the paper tried, unless one foreign solid stayed favoured. The figures are rev-vdW-DF2's. Its new cases are too few for a pass. Of 6 processes that grew the metal, it grew it in 3, but all of those are just old cases with one more dose. In 6 that grew an oxide or a nitride, it grew no metal, but nothing else either. For 7 precursors, its temperatures of decomposition were a mean 219 K from the published ones (42% of the absolute temperature; +162 K with its sign), or 120 K (23%; +40 K) if their carbon can become graphite, against 85 K for guessing their median. Many of the published ones are only upper bounds, and one is disputed. On the old cases, which are no test of the changes, it grew the metal in 19 of the 24 that did (RPBE in 4, and rev-vdW-DF2 in 2 if every adsorbate crowds every other), and wrongly in 3 of the 11 that didn't. It was off by 78 K (16%; +58 K) in 18 lowest reported temperatures of growth, against 47 K for guessing, and by 267 K (50%; +255 K) in 8 of decomposition, or 126 K (24%; +37 K) with graphite, against 86 K. Temperatures outside 50 to 650 °C count as those ends, and without graphite 9 of the 15 precursors didn't decompose below 650 °C. Most of the processes that grew the metal burn the ligands of Ru, Rh or Ir, and none confirms the model's growth from a chloride, or of a silicide or an aluminide.", "Against the tabulated enthalpies of 26 whole reactions of 12 precursors (halides, carbonyls and RuO₄), for each molecule of precursor, the mean absolute error was 1.57 eV (47% of the mean size) in rev-vdW-DF2, 1.59 (47%) in r²SCAN+rVV10, 1.94 (57%) in optB88-vdW and 1.76 (52%) in RPBE. Every one was too far uphill in every method, so the methods' spread doesn't show this error. VASP repeated three of them in all but RPBE, and was a further 0.05 to 0.36 eV uphill (2% to 13% of the error). In rev-vdW-DF2, 93 differences between them of over 0.3 eV (5.1 on average) were 15% off, and 95% had the right sign. So rev-vdW-DF2 missed our pass mark (0.5 eV and 15%). For 3 that burn two precursors' ligands, the mean absolute error was 5.53 eV (8.9% of the mean size) in rev-vdW-DF2, 4.46 (7.1%) in r²SCAN+rVV10, 5.67 (9.1%) in optB88-vdW and 4.88 (7.8%) in RPBE. So rev-vdW-DF2 missed our pass mark (the same).", "Against 15 barriers of small molecules on Ru, Rh, Ir and NiAl, derived from measurements (three are those of functionals that match molecular beams, one of them RPBE), the mean absolute error was 0.41 eV (46% of the mean size) in rev-vdW-DF2, 0.50 (55%) in r²SCAN+rVV10, 0.35 (39%) in optB88-vdW and 0.16 (18%) in RPBE. On average rev-vdW-DF2 put the 7 from the gas 0.56 eV (77%) too low, the 5 splittings on the surface 0.29 eV (31%) too low and the 3 recombinations 0.28 eV (22%) too high. In rev-vdW-DF2, 29 differences between them of over 0.2 eV (0.87 on average) were 58% off, and 86% had the right sign. So rev-vdW-DF2 missed our pass mark (0.2 eV and 25%, with differences under 50% off and 85% right in sign). RPBE met it. Trends between faces are barely tested. No measured case had a halogen, a precursor or a large ligand, or was on Mo or a silicide.", "Against 9 binding energies of H, O and small molecules on Ru, Rh and Ir, derived from measurements, the mean absolute error was 0.33 eV (29% of the mean size) in rev-vdW-DF2, 0.49 (43%) in r²SCAN+rVV10, 0.33 (29%) in optB88-vdW and 0.29 (25%) in RPBE. In rev-vdW-DF2, all of them were too strong. RPBE's error is mostly that of NH₃ and two alkanes, which it binds too weakly or not at all. In rev-vdW-DF2, 7 differences between them of over 0.2 eV (0.61 on average) were 25% off, and 100% had the right sign. So rev-vdW-DF2 missed our pass mark (0.2 eV and 25%, with differences under 50% off and 85% right in sign). Trends between faces are barely tested. No measured case had a halogen, a precursor or a large ligand, or was on Mo or a compound."], "this_network": {"fragments": 58, "steps": {"with a saddle": 82, "with no saddle on their lowest proposed path": 1, "with an estimated top": 4, "left out for want of a value": 1}, "layers": 11, "left_out": ["Mo(CH2CHCH2)2* + H* → Mo(CH2CHCH2)* + CH3CHCH2*"]}, "how_steps_are_given": "Each functional's list is the reaction energy and the barrier (electronic, in eV), and log10 of the rate constant per second at 200, 300 and 400 °C. All are for the bare face, and count from reactants that lie apart, so crowding changes them. A rate is the constant times each reactant's coverage, and a landing's is for one site at its dose's pressure. The bonds and the prefactor are rev-vdW-DF2's, and the prefactor goes with the electronic barrier at 300 °C. The lists of fastest steps rank only scissions, chosen transfers and desorption, and not additions or most other reverse steps, which may be faster.", "cycle": {"simulation": "rev-vdW-DF2's at 400 °C", "outcome": "no growth of Mo, with solid C favoured", "route": "A closed route for one unit of film, which doesn't run at any useful rate. It's pieced together from the commonest steps in any of that simulation's cycles, with a preference for taking up a co-reactant and for ordinary by-products.", "net": {"reaction": "Mo(CH2CHCH2)4(g) + 2 CH3CH(CH3)OH(g) → Mo(s) + 2 CH3C(CH3)O(g) + 4 CH3CHCH2(g)", "electronic energy, and free energy at 200, 300 and 400 °C with each gas at 1 bar, in eV": {"rev-vdW-DF2": [-0.64, -3.98, -4.62, -5.25], "r²SCAN+rVV10": [-0.46, -3.8, -4.44, -5.07], "optB88-vdW": [-0.65, -4.0, -4.63, -5.26], "RPBE": [-2.18, -5.53, -6.17, -6.8]}, "agreement": "The functionals agree on the sign at 300 °C, where they differ by up to 1.73 eV, or 35% of its mean size.", "by_other_methods": {"about": "Enthalpy at 298 K, partly from measurement. The gases and the solid's free atoms are in each method, in Gaussians, with rev-vdW-DF2's vibrations. The atoms condense by their elements' measured enthalpies of sublimation (CRC Handbook, 2000), and a compound forms from its elements in rev-vdW-DF2. It has no spin–orbit coupling, whose lowering of a heavy atom would put deposition further downhill. No rate or simulation uses it. Against the tabulated enthalpies of 12 reductions of gaseous halides and oxides by H₂, the mean absolute error was 0.46 eV (20% of the mean size) in ωB97M-V, 0.55 (23%) in ωB97M(2) and 0.35 (15%) in CCSD(T). So ωB97M-V missed our pass mark (0.5 eV and 15%). On the 26 reactions by which the slabs' methods were checked, the mean absolute error was 0.72 eV (21% of the mean size) in ωB97M-V, 0.85 (25%) in ωB97M(2) and 0.32 (9.4%) in CCSD(T). On the 3 that burn ligands, the mean absolute error was 1.68 eV (2.7% of the mean size) in ωB97M-V, 1.68 (2.7%) in ωB97M(2) and 0.32 (2.1%) in CCSD(T) (on the 1 that gave a value). No scored case had Rh or Ir.", "enthalpy_at_25_°C_eV": {"CCSD(T)": -1.3, "ωB97M-V": -1.92, "ωB97M(2)": -1.05}}}, "doses": [{"dose": "Mo(CH2CHCH2)4", "sum": "Mo(CH2CHCH2)4(g) + 4 H* → Mo(s) + 4 CH3CHCH2(g)", "steps": [{"step": "Mo(CH2CHCH2)4(g) → Mo(CH2CHCH2)4*", "rev-vdW-DF2": [-2.42, 0.0, 3.7, 3.7, 3.6], "r²SCAN+rVV10": [-2.95, 0.0, 3.7, 3.7, 3.6], "optB88-vdW": [-2.16, 0.0, 3.7, 3.7, 3.6], "RPBE": [-0.26, 0.0, 3.7, 3.7, 3.6]}, {"step": "Mo(CH2CHCH2)4* → Mo(CH2CHCH2)3* + CH2CHCH2*", "rev-vdW-DF2": [-4.38, 0.66, 5.3, 6.6, 7.6], "r²SCAN+rVV10": [-4.62, 0.64, 5.5, 6.8, 7.8], "optB88-vdW": [-4.08, 0.55, 6.5, 7.6, 8.4], "RPBE": [-3.48, 0.44, 7.7, 8.6, 9.3], "bonds_at_the_saddle": "Mo–C 2.67 Å", "log10_prefactor": 12.5}, {"step": "Mo(CH2CHCH2)3* → Mo(CH2CHCH2)2* + CH2CHCH2*", "rev-vdW-DF2": [-1.26, 0.07, 12.2, 12.3, 12.4], "r²SCAN+rVV10": [-1.43, 0.07, 12.2, 12.3, 12.4], "optB88-vdW": [-1.13, 0.08, 12.1, 12.2, 12.3], "RPBE": [-1.07, 0.09, 12.0, 12.1, 12.2], "bonds_at_the_saddle": "Mo–C 2.65 Å", "log10_prefactor": 12.9}, {"step": "Mo(CH2CHCH2)2* → Mo(CH2CHCH2)* + CH2CHCH2*", "rev-vdW-DF2": [0.3, 1.01, 2.2, 4.2, 5.5], "r²SCAN+rVV10": [0.34, 1.11, 1.1, 3.3, 4.8], "optB88-vdW": [0.26, 0.89, 3.5, 5.2, 6.4], "RPBE": [0.18, 0.85, 3.9, 5.6, 6.7], "bonds_at_the_saddle": "Mo–C 3.08 Å", "log10_prefactor": 13.1}, {"step": "Mo(CH2CHCH2)* → Mo* + CH2CHCH2*", "rev-vdW-DF2": [-0.13, 0.54, 6.8, 7.8, 8.5], "r²SCAN+rVV10": [-0.14, 0.53, 6.8, 7.8, 8.5], "optB88-vdW": [-0.15, 0.51, 7.0, 8.0, 8.6], "RPBE": [-0.2, 0.51, 7.0, 8.0, 8.6], "bonds_at_the_saddle": "Mo–C 3.01 Å", "log10_prefactor": 12.5}, {"step": "CH2CHCH2* + H* → CH3CHCH2*", "times": "4", "rev-vdW-DF2": [0.69, 1.01, 2.5, 4.4, 5.8], "r²SCAN+rVV10": [0.79, 1.11, 1.4, 3.6, 5.1], "optB88-vdW": [0.61, 0.99, 2.8, 4.7, 6.0], "RPBE": [0.48, 0.92, 3.5, 5.3, 6.5], "bonds_at_the_saddle": "C–H 1.54 Å", "log10_prefactor": 13.3}, {"step": "CH3CHCH2* → CH3CHCH2(g)", "times": "4", "rev-vdW-DF2": [1.74, 1.74, -0.9, 2.4, 4.6], "r²SCAN+rVV10": [1.98, 1.98, -3.4, 0.3, 2.8], "optB88-vdW": [1.62, 1.62, 0.3, 3.4, 5.5], "RPBE": [0.72, 0.72, 10.0, 11.3, 12.2], "log10_prefactor": 17.6}, {"step": "Mo* → Mo(s)", "reaction_energy_eV": {"rev-vdW-DF2": -1.12, "r²SCAN+rVV10": -1.18, "optB88-vdW": -1.03, "RPBE": -0.99}}]}, {"dose": "CH3CH(CH3)OH", "sum": "2 CH3CH(CH3)OH(g) → 2 CH3C(CH3)O(g) + 4 H*", "steps": [{"step": "CH3CH(CH3)OH(g) → CH3CH(CH3)OH*", "times": "2", "rev-vdW-DF2": [-1.03, 0.0, 5.0, 5.0, 4.9], "r²SCAN+rVV10": [-1.19, 0.0, 5.0, 5.0, 4.9], "optB88-vdW": [-1.08, 0.0, 5.0, 5.0, 4.9], "RPBE": [-0.13, 0.0, 2.0, 1.9, 1.9]}, {"step": "CH3CH(CH3)OH* → CH3CH(CH3)O* + H*", "times": "2", "rev-vdW-DF2": [-1.58, 0.28, 11.7, 12.0, 12.1], "r²SCAN+rVV10": [-1.7, 0.29, 11.6, 11.9, 12.1], "optB88-vdW": [0.3, 11.5, 11.8, 12.0], "RPBE": [-1.34, 0.37, 10.8, 11.2, 11.5], "bonds_at_the_saddle": "O–H 1.18 Å", "log10_prefactor": 14.4}, {"step": "CH3CH(CH3)O* → CH3C(CH3)O* + H*", "times": "2", "rev-vdW-DF2": [0.02, 0.81, 5.9, 7.1, 8.0], "r²SCAN+rVV10": [-0.02, 0.83, 5.6, 6.9, 7.8], "optB88-vdW": [0.09, 0.9, 4.9, 6.2, 7.3], "RPBE": [0.21, 0.97, 4.2, 5.7, 6.8], "bonds_at_the_saddle": "C–H 1.57 Å", "log10_prefactor": 14.2}, {"step": "CH3C(CH3)O* → CH3C(CH3)O(g)", "times": "2", "rev-vdW-DF2": [1.91, 1.91, -1.8, 1.7, 4.1], "r²SCAN+rVV10": [2.15, 2.15, -4.3, -0.3, 2.4], "optB88-vdW": [1.95, 1.95, -2.1, 1.4, 3.9], "RPBE": [0.7, 0.7, 11.2, 12.4, 13.1], "log10_prefactor": 18.6}]}]}, "competing_reactions": {"fastest_steps_of_each_reactant_and_ligand": {"Mo(CH2CHCH2)4*": [{"step": "Mo(CH2CHCH2)4* → Mo(CH2CHCH2)3(CH2CHCH)* + H*", "rev-vdW-DF2": [-4.42, 0.53, 7.9, 8.7, 9.4], "r²SCAN+rVV10": [-4.67, 0.66, 6.5, 7.6, 8.4], "optB88-vdW": [-4.1, 0.61, 7.1, 8.1, 8.8], "RPBE": [-3.17, 0.92, 3.7, 5.3, 6.4], "bonds_at_the_saddle": "C–H 1.31 Å", "log10_prefactor": 13.4}, {"step": "Mo(CH2CHCH2)4* → Mo(CH2CHCH2)3* + CH2CHCH2*", "values": "as above"}, {"step": "Mo(CH2CHCH2)4* + H* → Mo(CH2CHCH2)3* + CH3CHCH2*", "note": "Its top isn't a converged saddle, but is held where a learned potential's was. In DFT further bonds parted beyond its top.", "rev-vdW-DF2": [-3.68, -3.5, -0.4, 1.8], "r²SCAN+rVV10": [-3.83, 1.67, -4.3, -1.0, 1.3], "optB88-vdW": [-3.47, 1.55, -3.0, 0.0, 2.2], "RPBE": [-3.0, 1.36, -1.0, 1.7, 3.6], "log10_prefactor": 13.7}, {"step": "Mo(CH2CHCH2)4* → Mo(CH2CHCH2)4(g)", "rev-vdW-DF2": [2.42, 2.42, -12.2, -7.2, -3.6], "r²SCAN+rVV10": [2.95, 2.95, -17.9, -11.8, -7.6], "optB88-vdW": [2.16, 2.16, -9.5, -4.9, -1.7], "RPBE": [0.26, 0.26, 10.7, 11.8, 12.5], "log10_prefactor": 14.1}], "CH3CH(CH3)OH*": [{"step": "CH3CH(CH3)OH* → CH3CH(CH3)O* + H*", "values": "as above"}, {"step": "CH3CH(CH3)OH* → CH3CH(CH3)OH(g)", "rev-vdW-DF2": [1.03, 1.03, 6.5, 8.3, 9.5], "r²SCAN+rVV10": [1.19, 1.19, 4.8, 6.8, 8.2], "optB88-vdW": [1.08, 1.08, 5.9, 7.8, 9.1], "RPBE": [0.13, 0.13, 13.0, 13.1, 13.1], "log10_prefactor": 17.3}, {"step": "CH3CH(CH3)OH* → CH3CH(CH2)OH* + H*", "rev-vdW-DF2": [-0.52, 0.69, 6.6, 7.6, 8.3], "r²SCAN+rVV10": [-0.64, 0.69, 6.6, 7.6, 8.3], "optB88-vdW": [-0.44, 0.77, 5.8, 6.9, 7.7], "RPBE": [-0.16, 0.97, 3.6, 5.1, 6.2], "bonds_at_the_saddle": "C–H 1.54 Å", "log10_prefactor": 13.7}], "CH2CHCH2*": [{"step": "CH2CHCH2* → CH2CHCH* + H*", "rev-vdW-DF2": [-0.37, 0.53, 9.2, 10.0, 10.6], "r²SCAN+rVV10": [-0.41, 0.58, 8.7, 9.6, 10.3], "optB88-vdW": [-0.37, 0.54, 9.1, 9.9, 10.5], "RPBE": [-0.35, 0.57, 8.9, 9.7, 10.4], "bonds_at_the_saddle": "C–H 1.76 Å", "log10_prefactor": 14.7}]}, "the_precursor_alone": {"about": "One dose and purge of the precursor on the clean face at 400 °C, in rev-vdW-DF2's simulation.", "gases_given_off_less_taken_up_per_nm2": {"H2(g)": 12, "Mo(CH2CHCH2)4(g)": -1.2}, "left_on_each_nm2": {"C2*": 6.6, "C*": 0.89}, "one_of_its_routes": "Mo(CH2CHCH2)4(g) → Mo(s) + 10 H2(g) + 6 C2*", "steps": [{"step": "Mo(CH2CHCH2)4(g) → Mo(CH2CHCH2)4*", "values": "as above"}, {"step": "Mo(CH2CHCH2)4* → Mo(CH2CHCH2)3(CH2CHCH)* + H*", "values": "as above"}, {"step": "Mo(CH2CHCH2)3(CH2CHCH)* → Mo(CH2CHCH2)3* + CH2CHCH*", "note": "Its top isn't a converged saddle, but is held where a learned potential's was.", "rev-vdW-DF2": [-0.34, 1.57, -2.0, 0.9, 3.0], "r²SCAN+rVV10": [-0.36, 1.68, -3.2, 0.0, 2.2], "optB88-vdW": [-0.35, 1.44, -0.6, 2.1, 4.0], "RPBE": [-0.66, 1.12, 2.8, 4.9, 6.4], "log10_prefactor": 14.7}, {"step": "Mo(CH2CHCH2)3* → Mo(CH2CHCH2)2* + CH2CHCH2*", "values": "as above"}, {"step": "Mo(CH2CHCH2)2* → Mo(CH2CHCH2)(CH2CHCH)* + H*", "rev-vdW-DF2": [-0.03, 0.62, 7.9, 8.9, 9.6], "r²SCAN+rVV10": [-0.04, 0.68, 7.3, 8.4, 9.1], "optB88-vdW": [-0.09, 0.65, 7.6, 8.7, 9.4], "RPBE": [-0.26, 0.66, 7.5, 8.6, 9.3], "bonds_at_the_saddle": "C–H 1.68 Å", "log10_prefactor": 14.3}, {"step": "Mo(CH2CHCH2)(CH2CHCH)* → Mo(CH2CHCH2)* + CH2CHCH*", "rev-vdW-DF2": [-0.05, 0.9, 3.7, 5.3, 6.4], "r²SCAN+rVV10": [-0.03, 0.95, 3.2, 4.9, 6.1], "optB88-vdW": [-0.02, 0.9, 3.7, 5.3, 6.4], "RPBE": [0.09, 1.02, 2.5, 4.3, 5.6], "bonds_at_the_saddle": "Mo–C 3.18 Å", "log10_prefactor": 13.2}, {"step": "Mo(CH2CHCH2)* → Mo* + CH2CHCH2*", "values": "as above"}, {"step": "CH2CHCH2* → CH2CHCH* + H*", "times": "2", "values": "as above"}, {"step": "CH2CHCH* → CHCHCH* + H*", "times": "4", "rev-vdW-DF2": [-0.43, 0.39, 10.3, 10.8, 11.2], "r²SCAN+rVV10": [-0.51, 0.4, 10.2, 10.7, 11.1], "optB88-vdW": [-0.37, 0.41, 10.0, 10.6, 11.0], "RPBE": [-0.35, 0.4, 10.1, 10.7, 11.1], "bonds_at_the_saddle": "C–H 1.53 Å", "log10_prefactor": 14.2}, {"step": "CHCHCH* → C2H2* + CH*", "times": "4", "rev-vdW-DF2": [-1.16, 0.17, 11.2, 11.5, 11.7], "r²SCAN+rVV10": [-1.32, 0.15, 11.5, 11.8, 11.9], "optB88-vdW": [-1.18, 0.18, 11.1, 11.5, 11.7], "RPBE": [-1.22, 0.16, 11.4, 11.6, 11.9], "bonds_at_the_saddle": "C–C 1.84 Å", "log10_prefactor": 13.1}, {"step": "C2H2* → CHC* + H*", "times": "4", "rev-vdW-DF2": [-0.03, 1.07, 3.5, 5.3, 6.5], "r²SCAN+rVV10": [-0.08, 1.12, 3.0, 4.8, 6.1], "optB88-vdW": [-0.01, 1.1, 3.2, 5.0, 6.3], "RPBE": [0.01, 1.12, 3.0, 4.9, 6.2], "bonds_at_the_saddle": "C–H 1.69 Å", "log10_prefactor": 14.7}, {"step": "CHC* → C2* + H*", "times": "4", "rev-vdW-DF2": [-0.15, 1.0, 3.8, 5.5, 6.6], "r²SCAN+rVV10": [-0.21, 1.02, 3.6, 5.3, 6.5], "optB88-vdW": [-0.14, 1.05, 3.3, 5.1, 6.3], "RPBE": [-0.1, 1.05, 3.3, 5.0, 6.3], "bonds_at_the_saddle": "C–H 1.39 Å", "log10_prefactor": 14.3}, {"step": "CH* → C* + H*", "times": "4", "rev-vdW-DF2": [-0.01, 1.11, 2.3, 4.2, 5.5], "r²SCAN+rVV10": [-0.03, 1.18, 1.5, 3.5, 4.9], "optB88-vdW": [0.04, 1.17, 3.6, 5.0], "RPBE": [0.16, 1.24, 0.9, 3.0, 4.5], "bonds_at_the_saddle": "C–H 1.53 Å", "log10_prefactor": 13.9}, {"step": "2 C* → C2*", "times": "2", "rev-vdW-DF2": [-0.13, 1.65, -4.3, -1.3, 0.9], "r²SCAN+rVV10": [-0.1, 1.72, -5.0, -1.9, 0.4], "optB88-vdW": [-0.21, 1.57, -3.5, -0.6, 1.4], "RPBE": [-0.35, 1.39, -1.5, 1.1, 2.8], "bonds_at_the_saddle": "C–C 2.06 Å", "log10_prefactor": 13.2}, {"step": "2 H* → H2*, with no saddle by assumption", "times": "10", "note": "Many starts of H2* fell apart as they relaxed on the learned potential PET-MAD, so the simulation lets it split and rejoin with no saddle, beside any path that has one. DFT didn't test that.", "reaction_energy_eV": {"rev-vdW-DF2": 1.01, "r²SCAN+rVV10": 1.13, "optB88-vdW": 0.99, "RPBE": 0.95}}, {"step": "H2* → H2(g)", "times": "10", "rev-vdW-DF2": [0.4, 0.4, 10.5, 11.1, 11.6], "r²SCAN+rVV10": [0.49, 0.49, 9.5, 10.3, 10.9], "optB88-vdW": [0.35, 0.35, 11.0, 11.6, 11.9], "RPBE": [0.21, 0.21, 12.6, 12.8, 13.0], "log10_prefactor": 14.7}, {"step": "Mo* → Mo(s)", "values": "as above"}]}, "by_thermodynamics": {"about": "Each reactant's most favourable overall reaction by itself or with the film, whatever its rate, among the calculated solids and this network's gases, by rev-vdW-DF2's free energy at 300 °C.", "Mo(CH2CHCH2)4": {"reaction": "23 Mo(s) + Mo(CH2CHCH2)4(g) → 12 Mo2C(s) + 10 H2(g)", "electronic energy, and free energy at 200, 300 and 400 °C with each gas at 1 bar, in eV": {"rev-vdW-DF2": [-7.78, -15.34, -16.41, -17.52], "r²SCAN+rVV10": [-6.24, -13.8, -14.87, -15.99], "optB88-vdW": [-7.06, -14.62, -15.69, -16.8], "RPBE": [-4.87, -12.42, -13.49, -14.61]}, "agreement": "The functionals agree on the sign at 300 °C, where they differ by up to 2.92 eV, or 19% of its mean size."}, "CH3CH(CH3)OH": {"reaction": "13/2 Mo(s) + CH3CH(CH3)OH(g) → 3 Mo2C(s) + 1/2 MoO2(s) + 4 H2(g)", "electronic energy, and free energy at 200, 300 and 400 °C with each gas at 1 bar, in eV": {"rev-vdW-DF2": [-1.43, -3.79, -4.09, -4.41], "r²SCAN+rVV10": [-0.98, -3.34, -3.64, -3.96], "optB88-vdW": [-1.47, -3.83, -4.13, -4.45], "RPBE": [-0.16, -2.52, -2.82, -3.14]}, "agreement": "The functionals agree on the sign at 300 °C, where they differ by up to 1.31 eV, or 36% of its mean size."}}, "decomposition_in_the_gas": {"method": "Single points in Gaussian bases in our DFT code, on PBE0-D3(BJ) structures, for the single steps that a search with the learned potential OrbMol-v2 found likeliest. Saddles have transition-state theory's rates, and bonds that break without one a ceiling, from rejoining at every collision. The rates are for 10 Pa of the vapour in 100 Pa of N2, and are forward ones alone, so less is lost where the products rejoin. Surfaces, chains and routes of several steps aren't counted, and can be far faster. Against 5 measured rates of silanes' and aluminium alkyls' eliminations at high pressure, the rates were off by a mean factor of 18.1 in ωB97M-V, 19.8 in PBE0-D3(BJ) and 86.0 in r²SCAN-D4. As free-energy barriers, in ωB97M-V, 8 differences between them of over 0.2 eV (0.68 on average) were 29% off, and 100% had the right sign. So ωB97M-V missed our pass mark (tenfold, with differences under 50% off and 85% right in sign). No transition metal's rate was checked, nor the slowing at low pressure. These rates aren't in the simulation.", "Mo(CH2CHCH2)4": {"fastest_at_400_°C": "Mo(CH2CHCH2)4 → Mo(CH2CHCH2)3 + CH2CHCH2", "doubts": ["Some of these results are doubtful; see the notes after them."], "log10 of a ceiling on the calculated channels' forward rate per second at 200, 300 and 400 °C": {"ωB97M-V": [0.5, 4.2, 6.1], "PBE0-D3(BJ)": [1.8, 5.1, 6.3], "r²SCAN-D4": [3.1, 5.7, 6.5], "ωB97M(2)": [-4.4, 0.2, 3.4], "CCSD(T)": [-3.0, 1.3, 4.3]}, "notes_on_the_results": {"doubts": ["ωB97M-V's energy of Mo(CH2CHCH2)4 → Mo(CH2CHCH2)3 + CH2CHCH2 is 32 kJ/mol below CCSD(T)'s 255 (both electronic), so the main value is unsure.", "The energy of Mo(CH2CHCH2)4 → Mo(CH2CHCH2)3 + CH2CHCH2 by ωB97M(2) lies 44 kJ/mol outside the other functionals' 199 to 223 (all electronic). Either side may be wrong."]}}, "CH3CH(CH3)OH": {"fastest_at_400_°C": "CH3CH(CH3)OH → CH3CHCH2 + H2O", "log10 of the calculated channels' forward rate per second at 200, 300 and 400 °C": {"ωB97M-V": [-16.1, -10.9, -7.3], "PBE0-D3(BJ)": [-15.7, -10.5, -6.9], "r²SCAN-D4": [-14.0, -9.2, -5.6], "ωB97M(2)": [-16.6, -11.3, -7.6], "CCSD(T)": [-16.9, -11.6, -7.8]}}}}, "simulated_growth": {"about": "Simulated every 25 °C. Growth is the metal's atoms a nm² in the last cycle, and counts from 0.15. It's unlimited, as in chemical vapour deposition, if it's over 30 or if a dose of the precursor by itself still deposits over a quarter as much after 200 to 1,900 s of it, on the shared steps, which lack any traps or routes that this cycle's add. That deposit may then still be changing, by tenfold or more. What one reactant deposits otherwise is named at about that share, and etching is a net loss of the metal. Such rates assume an endless supply of gas. Self-limited growth needn't be saturated, since the cycle may clear the residues that stop a reactant by itself. A window is where growth is self-limited, the metal's share of the deposit is within 9 at.% of the film's, the precursor doesn't go on depositing with its residues, and no foreign solid is named. One is named only if it's favoured at the end of every dose (in unlimited growth, of the precursor's), among the elements and the incomplete set of compounds, nearly all binary, that were calculated. The face also has to hold over one atom a nm² of each of its foreign elements, even if only in whole ligands, so a solid may be favoured within a window too. Of several, the one that gains most for each of its atoms is named, though another may be more stable. All four functionals put every checked deposition from a halide, a carbonyl or RuO4 too far uphill, by about half of its enthalpy's mean size, so a lack of growth, or etching, may be false even where they agree.", "doubt": "As the precursor lands, a ligand already lets go of much of its hold on the metal, so its binding includes that, and its first barriers aren't those of the whole molecule. Whether a search finds such a form is partly chance, and can make similar precursors' binding differ by over 2 eV. The precursor's carbon has no sink in the model's main runs, so any that stays shuts the face, and limits the growth by assumption. A lack of deposition by the precursor alone, or a window's upper end, is therefore no sign that it's stable. In the other limit, if its carbon can also become graphite with no barrier, which may be too easy, the precursor alone first goes on depositing at 225 °C in rev-vdW-DF2. Only bare C atoms and chains become graphite, so any other fragments can jam the face, and delay that by over 100 K.", "rev-vdW-DF2": {"outcomes": {"50 °C": "no growth of Mo, with solid MoC favoured", "75 to 650 °C": "no growth of Mo, with solid C favoured"}, "°C": [100, 150, 200, 250, 300, 350, 400], "Mo in a cycle": [0, 0, 0, 0, 0, 0, 0], "Mo from the precursor alone, with no sink for its carbon": [0, 0, 0, 0, 0, 0, 0], "Mo from the precursor alone, if its residues can form solids, and its carbon graphite, with no barrier": [0, 0, 0.084, 1.9, 22, 280, 2600], "C left in broken ligands by its first dose": [3.5, 3.6, 4.3, 13, 14, 14, 14], "at_400_°C_where_the_cycles_give_no_growth": {"left_on_each_nm2": {"C2*": 6.7, "C*": 0.86}, "most_limiting_step": "The face is still slowly filling with C, of which the doses remove less than they bring."}}, "r²SCAN+rVV10": {"outcomes": {"50 to 650 °C": "no growth of Mo, with solid C favoured"}, "°C": [100, 150, 200, 250, 300, 350, 400], "Mo in a cycle": [0, 0, 0, 0, 0, 0, 0], "Mo from the precursor alone, with no sink for its carbon": [0, 0, 0.027, 0, 0, 0, 0], "Mo from the precursor alone, if its residues can form solids, and its carbon graphite, with no barrier": [0, 0, 0.06, 0.4, 4.0, 46, 490], "C left in broken ligands by its first dose": [3.8, 4.1, 4.9, 7.4, 14, 14, 14], "at_400_°C_where_the_cycles_give_no_growth": {"left_on_each_nm2": {"C2*": 6.9, "C*": 0.4}, "most_limiting_step": "The face is still slowly filling with C, of which the doses remove less than they bring."}}, "optB88-vdW": {"outcomes": {"50 to 650 °C": "no growth of Mo, with solid C favoured"}, "°C": [100, 150, 200, 250, 300, 350, 400], "Mo in a cycle": [0, 0, 0, 0, 0, 0, 0], "Mo from the precursor alone, with no sink for its carbon": [0.0094, 0, 0, 0, 0, 0, 0], "Mo from the precursor alone, if its residues can form solids, and its carbon graphite, with no barrier": [0.022, 0.072, 1.7, 22, 380, 4200, 31000], "still_changing_in_the_last_cycle": "75 °C", "C left in broken ligands by its first dose": [4.6, 5.9, 12, 13, 14, 14, 14], "at_400_°C_where_the_cycles_give_no_growth": {"left_on_each_nm2": {"C2*": 6.5, "C*": 1.1}, "most_limiting_step": "The face is still slowly filling with C, of which the doses remove less than they bring."}}, "RPBE": {"outcomes": {"50 to 650 °C": "no growth of Mo, with solid C favoured"}, "°C": [100, 150, 200, 250, 300, 350, 400], "Mo in a cycle": [0, 0, 0, 0, 0, 0, 0], "Mo from the precursor alone, with no sink for its carbon": [0, 0, 0, 0, 0, 0, 0], "Mo from the precursor alone, if its residues can form solids, and its carbon graphite, with no barrier": [0.081, 0.13, 0.21, 0.32, 0.45, 0.63, 0.85], "C left in broken ligands by its first dose": [7.8, 7.1, 7.8, 9.0, 11, 11, 11], "at_400_°C_where_the_cycles_give_no_growth": {"left_on_each_nm2": {"C2*": 5.4, "C*": 0.99}, "most_limiting_step": "The face is still slowly filling with C, of which the doses remove less than they bring."}}, "rev-vdW-DF2, if every adsorbate crowds every other": {"50 to 100 °C": "no growth of Mo, with solid MoC favoured", "125 to 650 °C": "no growth of Mo, with solid C favoured"}}, "one_simulated_cycle": {"about": "Cycle 100 of rev-vdW-DF2's simulation at 400 °C, on each nm². Only the largest amounts are given.", "doses": [{"dose": "Mo(CH2CHCH2)4", "gases_given_off_less_taken_up": {}, "left_after_its_purge": {"C2*": 6.7, "C*": 0.86}}, {"dose": "CH3CH(CH3)OH", "gases_given_off_less_taken_up": {"CH3CH(CH3)OH(g)": -0.0098, "CH3C(CH3)O(g)": 0.0098, "H2(g)": 0.0098}, "left_after_its_purge": {"C2*": 6.7, "C*": 0.86}}]}, "simulated_window_up_to_400_°C": {"rev-vdW-DF2": "none", "r²SCAN+rVV10": "none", "optB88-vdW": "none", "RPBE": "none", "agreement": "No functional has one.", "rev-vdW-DF2, if every adsorbate crowds every other": "none", "rev-vdW-DF2, if the steps whose tops weren't found have no barrier": "none"}}